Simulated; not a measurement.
{"formula": "K3YSc2Se6", "space_group": "C2/m", "property": "Bader charges", "method": {"name": "r²SCAN+rVV10, with Bader's analysis of the density", "program": "our DFT code", "known_error": "In our tests on over 100 crystals, our DFT code's and VASP's mean charges of an element differed by 0.01 e in the median, and by about 0.3 e at most, in perchlorates, where our DFT code's match a calculation with all the electrons."}, "notes": ["A Bader charge is not an oxidation state: in a salt it's usually smaller, and in an alloy it also counts how the atoms share the space.", "Our own script averages the atoms' charges, and gives any maximum of the density on a bond between two like atoms of a non-metal or metalloid to those atoms.", "The remaining notes are on the crystal's structure and ground state.", "The gap in r²SCAN+rVV10 is typically 20 to 30% too narrow, by our tests."], "structure": {"cell": {"a": 7.005, "b": 12.131, "c": 7.882, "beta": 107.26}, "sites": [["K", "2a", 0, 0, 0], ["K", "4g", 0, 0.3364, 0], ["Y", "2d", 0, 0.5, 0.5], ["Sc", "4h", 0, 0.167, 0.5], ["Se", "4i", 0.2214, 0, 0.7001], ["Se", "8j", 0.2398, 0.3273, 0.7011]], "relaxed_in": "r²SCAN+rVV10", "starting_structure": "a calculated one from the Alexandria database"}, "values": {"mean_charges_e": {"K": 0.79, "Y": 1.97, "Sc": 1.83, "Se": -1.33}, "mean_basin_volumes_Å3": {"K": 20.9, "Y": 15.1, "Sc": 11.0, "Se": 36.7}}, "ground_state": {"method": "r²SCAN+rVV10", "program": "our DFT code", "energy_above_hull_meV_per_atom": 7, "magnetic_order": "none"}, "run_times": {"this_property": ["Our DFT code, r²SCAN+rVV10 single point with Bader charges (12 atoms, 135 k-points): 19 s on 16 vCPUs (Intel Xeon)."]}}